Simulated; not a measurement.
{"formula": "PbMoBr6", "space_group": "C2/m", "property": "electric field gradients and quadrupole couplings", "method": {"name": "r²SCAN+U+rVV10 (U = 2.7 eV on Mo)", "program": "dft", "known_error": "In our tests on 74 crystals, none a known magnet or with a U, 83 quadrupole couplings lay typically 10% from the measured ones, but small ones can be far off, and in four salts with nearly degenerate d orbitals Fe's Mössbauer splittings were mostly 1.6 to 3 times too large."}, "notes": ["The gradients are for atoms at rest. Vzz is the tensor's principal value of largest size. A coupling is the size of eQVzz/h, for the isotope's tabulated quadrupole moment Q (Stone, IAEA, INDC(NDS)-0833, 2021). A site's number counts its element's sites in the structure's order.", "Spin–orbit coupling is left out, which can move the gradients at and beside Pb. In our tests it moved some heavy elements' by next to nothing, and Bi's in Bi₂Se₃ by over half.", "We haven't compared a gradient at Pb with measurement, so the known error doesn't cover it.", "The gradients are those of the magnetic state, whose order, uneven filling of the orbitals or slight distortion can give a site a gradient or an asymmetry that the structure's symmetry forbids. Where it makes a site's atoms differ, the largest is given. An NQR line leaves out the hyperfine field of that order, which would split it.", "The remaining notes are on the crystal's structure and ground state.", "r²SCAN+U+rVV10 can choose the wrong magnetic order, or give one to a crystal that really has none."], "caution": "The crystal's structure or ground state is in some doubt; see the notes after the results.", "values": {"sites": {"Pb": {"Vzz_1e21_V_per_m2": -10.9, "asymmetry": 0.12}, "Mo": {"Vzz_1e21_V_per_m2": 2.59, "asymmetry": 0.26, "isotope": "95Mo", "quadrupole_coupling_size_MHz": 1.38, "highest_NQR_line_MHz": 0.408}, "Br1": {"Vzz_1e21_V_per_m2": -28.4, "asymmetry": 0.12, "Vzz_axis": "along b", "isotope": "79Br", "quadrupole_coupling_size_MHz": 212, "highest_NQR_line_MHz": 106}, "Br2": {"Vzz_1e21_V_per_m2": -29.6, "asymmetry": 0.12, "Vzz_axis": "at 90° to its shortest bond (to Mo)", "isotope": "79Br", "quadrupole_coupling_size_MHz": 221, "highest_NQR_line_MHz": 111}}}, "structure": {"cell": {"a": 6.488, "b": 11.518, "c": 7.198, "beta": 100.13}, "sites": [["Pb", "2a", 0, 0, 0], ["Mo", "2c", 0, 0, 0.5], ["Br", "4i", 0.3269, 0, 0.7688], ["Br", "8j", -0.1629, 0.1568, 0.693]], "relaxed_in": "r²SCAN+U+rVV10 (U = 2.7 eV on Mo)", "starting_structure": "a calculated one from the Alexandria database"}, "ground_state": {"method": "r²SCAN+U+rVV10", "program": "dft", "energy_above_hull_meV_per_atom": 92, "magnetic_order": "antiferromagnetic"}, "notes_on_the_results": {"notes": ["By Löwdin's projections, Br1's p orbital along the axis of Vzz holds 1.94 electrons, and the two across it 1.69 each on average; Br2's p orbital along the axis of Vzz holds 1.94 electrons, and the two across it 1.68 each on average. These counts move charge from anions to cations, so they compare only between sites with like neighbours, and to about 0.03 electron. In our tests such counts followed large changes of a gradient, but not always those of about 10%.", "The remaining notes are on the crystal's structure and ground state.", "The crystal's relaxation moved far from the starting structure.", "The electrons with a U may settle in several states, and this is the lowest that a search found in this cell.", "The gap in r²SCAN+U+rVV10 may be too narrow, but a U on Mo or W can also open a gap in a crystal that is really a metal."]}, "run_times": {"this_property": ["r²SCAN+U+rVV10 single point with electric field gradients, 2 runs (16 atoms, spin-polarised): 74 s (180 k-points) and 2.5 min (360 k-points) on 16 vCPUs (Intel Xeon).", "r²SCAN+U+rVV10 single point (16 atoms, 192 k-points, spin-polarised): 1.8 min on 16 vCPUs (Intel Xeon).", "Together these used 88 vCPU-minutes."]}}